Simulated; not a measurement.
{"formula": "Ba2AlNbO6", "space_group": "R-3m", "property": "effective masses", "method": {"name": "r²SCAN without spin–orbit coupling or phonons, as the bare bands' conductivity masses, averaged over each edge's carriers at 300 K", "program": "The DFT code and BoltzTraP2 26.3.1", "known_error": "We have no test on bands as narrow as its holes', whose masses depend strongly on the functional, and whose real carriers often hop as small polarons, while in our tests the electrons' masses of 12 semiconductors were 8% off HSE06's."}, "notes": ["A carrier's mass is the harmonic mean over directions.", "The distance to the next band is the least at one k-point, among the states within 0.1 eV of the edge.", "The remaining notes are on the crystal's structure and ground state.", "In a wide-gap oxide of Ti, V, Nb, Ta, Mo or W, the gap in r²SCAN is typically 0 to 15% below the measured edge of absorption, by our tests."], "values": {"electron_mass_mₑ": 1.2, "electron_masses_by_direction_mₑ": {"in the ab plane": 1.4, "along c": 0.89}, "electron_density_of_states_mass_mₑ": 1.1, "effective_density_of_conduction_states_at_300_K_per_cm3": 3e+19, "conduction_bottom_at": "Γ", "distance_to_the_next_conduction_band_eV": 0.23, "hole_mass_mₑ": 3.2, "hole_masses_by_direction_mₑ": {"in the ab plane": 2.5, "along c": 7.3}, "hole_density_of_states_mass_mₑ": 2.9, "effective_density_of_valence_states_at_300_K_per_cm3": 1.3e+20, "valence_top_at": "Γ", "distance_to_the_next_valence_band_eV": 0.15}, "structure": {"cell": {"a": 5.757, "c": 28.102}, "sites": [["Ba", "6c", 0, 0, 0.1323], ["Ba", "6c", 0, 0, 0.2822], ["Al", "3a", 0, 0, 0], ["Al", "3b", 0, 0, 0.5], ["Nb", "6c", 0, 0, 0.4064], ["O", "18h", 0.1486, 0.8514, 0.4568], ["O", "18h", 0.163, 0.837, 0.0388]], "relaxed_in": "r²SCAN", "starting_structure": "a calculated one from the Alexandria database"}, "ground_state": {"method": "r²SCAN", "program": "dft", "energy_above_hull_meV_per_atom": 37, "magnetic_order": "none"}, "notes_on_the_results": {"notes": ["The remaining notes are on the crystal's structure and ground state.", "Another structure of this formula, one built by analogy with a form of Sr₂AlNbO₆, in space group Fm-3m, lies 27 meV per atom below the crystal."]}, "run_times": {"this_property": ["r²SCAN single point with band energies (20 atoms, 32 k-points, bands at 28 k-points): 15 s on 4 vCPUs (AMD EPYC).", "r²SCAN single point with band energies, 4 runs (20 atoms, 32 k-points): from 6 s (bands at 55 k-points) to 23 s (bands at 320 k-points) on 16 vCPUs (AMD EPYC), summing to 56 s.", "BoltzTraP2, band interpolation and Boltzmann transport (20 atoms, 9 bands, 140 irreducible k-points): 7 s on 4 vCPUs (AMD EPYC).", "Together these used 16 vCPU-minutes."]}}